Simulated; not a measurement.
{"formula": "GdPt2Si", "space_group": "Pnma", "property": "plasma frequency and Fermi velocity", "method": {"name": "r²SCAN", "program": "The DFT code and BoltzTraP2 26.3.1", "known_error": "In our tests on 28 metals, its plasma frequencies missed the measured ones by 13% in the median and were mostly too high, most of all in the magnets Fe and FeSn, at 1.7 and 2.6 times the measured."}, "notes": ["BoltzTraP2 interpolated the bands from 882 irreducible k-points. The sums over the Fermi surface are at 300 K, without spin–orbit coupling. The plasma frequency is Drude's, unscreened. All electrons are taken to have one mean free path λ, which isn't calculated. Correlations that make electrons heavier are left out.", "These are the figures of the magnetic order that is given, and can change much with that order.", "The remaining notes are on the crystal's structure and ground state.", "r²SCAN can choose the wrong magnetic order in a metal."], "caution": "The crystal's structure or ground state is in some doubt; see the notes after the results.", "values": {"plasma_frequency_eV": 2.77, "rms_fermi_velocity_1e5_m_per_s": 3.78, "resistivity_times_mean_free_path_1e-16_ohm_m2": 25.6, "lowest_plasma_frequency_eV": 2.36, "highest_plasma_frequency_eV": 3.16, "resistivity_times_mean_free_path_along_best_axis_1e-16_ohm_m2": 20.6, "resistivity_times_mean_free_path_along_worst_axis_1e-16_ohm_m2": 33.6, "spin_polarisation_of_current_percent": 13}, "structure": {"cell": {"a": 7.387, "b": 6.91, "c": 5.561}, "sites": [["Gd", "4c", 0.0271, 0.25, 0.1383], ["Pt", "8d", 0.1786, 0.0512, 0.5911], ["Si", "4c", 0.377, 0.25, 0.861]], "relaxed_in": "r²SCAN", "starting_structure": "a calculated one from the Materials Project"}, "ground_state": {"method": "r²SCAN", "program": "dft", "energy_above_hull_meV_per_atom": 3, "magnetic_order": "ferromagnetic", "kind_of_order_is_decided_in_this_method": false}, "notes_on_the_results": {"notes": ["The plasma frequency is 3.16 eV along b, 2.72 along c and 2.36 along a, with a root mean square of 2.77.", "The resistivity times λ is 20.6 × 10⁻¹⁶ Ω m² along b, 25.8 along c and 33.6 along a, with a harmonic mean of 25.6.", "The mean plasma frequency is 2.08 eV for the majority spin and 1.82 eV for the minority spin, which add in squares. In these sums the two spins have 0.22 and 0.15 states per eV and atom, with root-mean-square velocities of 3.70 and 3.89 × 10⁵ m/s. With one relaxation time, the current's spin polarisation is 13%, in favour of the majority spin.", "The remaining notes are on the crystal's structure and ground state.", "The magnetic order is undecided, since the lowest states are too close to rank with confidence."]}, "run_times": {"this_property": ["r²SCAN single point with band energies, 14 runs (16 atoms, 360 k-points, spin-polarised): from 55 s (bands at 221 k-points) to 97 s (bands at 60 k-points) on 16 vCPUs (AMD EPYC), summing to 15 min.", "BoltzTraP2, band interpolation and Boltzmann transport, 4 runs (16 atoms): from 4 s (13 bands, 325 irreducible k-points) to 7 s (13 bands, 882 irreducible k-points) on 4 vCPUs (AMD EPYC), summing to 22 s.", "Together these used 4.1 vCPU-hours."]}}